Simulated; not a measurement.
{"formula": "K2GeSe3", "space_group": "P-1", "property": "infrared spectrum", "method": {"name": "r²SCAN+rVV10, from the harmonic vibrations at Γ and the Born charges, with the response to a field in r²SCAN", "program": "dft", "known_error": "In our tests of r²SCAN on 200 measured infrared and Raman lines of 41 crystals, half of the frequencies were within 1.6% and nine in ten within 7%, soft ones worst, but no intensity was compared with a measurement."}, "notes": ["By symmetry, the optical modes are 18Ag, seen in Raman spectra alone; and 15Au, seen in infrared spectra alone.", "Only a few kinds of bond are examined in naming a mode's motion, so it may also stretch others.", "The lines are at their harmonic, transverse frequencies. Stability away from Γ wasn't calculated. Intensities are areas, averaged over directions and for a mole of the formula as it's written. A relative one has the largest as 100, and is null where symmetry forbids the line. Only the main shares of the kinetic energy are given.", "The remaining notes are on the crystal's structure and ground state.", "The gap in r²SCAN+rVV10 is typically 20 to 30% too narrow, by our tests."], "caution": "Some of these results are doubtful; see the notes after them.", "values": {"infrared_active_lines": 15, "strongest_line_cm-1": 316, "its_intensity_km_per_mol": 171, "total_intensity_km_per_mol": 803, "highest_polar_longitudinal_frequency_cm-1": 334, "lines": [{"frequency_cm-1": 39, "symmetry": "Ag", "relative_intensity": null, "raman_active": true, "kinetic_energy": "Se 65%, K 27%", "motion": "turns Ge₂Se₆ groups"}, {"frequency_cm-1": 40, "symmetry": "Ag", "relative_intensity": null, "raman_active": true, "kinetic_energy": "Se 81%, K 17%", "motion": "turns Ge₂Se₆ groups"}, {"frequency_cm-1": 49, "symmetry": "Au", "relative_intensity": 1, "raman_active": false, "kinetic_energy": "Se 69%, K 31%", "motion": "bends Ge₂Se₆ groups"}, {"frequency_cm-1": 59, "symmetry": "Ag", "relative_intensity": null, "raman_active": true, "kinetic_energy": "Se 70%, K 18%", "motion": "turns Ge₂Se₆ groups"}, {"frequency_cm-1": 60, "symmetry": "Au", "relative_intensity": 8, "raman_active": false, "kinetic_energy": "Se 83%, K 16%", "motion": "bends Ge₂Se₆ groups"}, {"frequency_cm-1": 71, "symmetry": "Ag", "relative_intensity": null, "raman_active": true, "kinetic_energy": "Se 57%, K 41%", "motion": "bends Ge₂Se₆ groups"}, {"frequency_cm-1": 77, "symmetry": "Au", "relative_intensity": 14, "raman_active": false, "kinetic_energy": "K 46%, Se 39%"}, {"frequency_cm-1": 80, "symmetry": "Ag", "relative_intensity": null, "raman_active": true, "kinetic_energy": "Se 59%, K 37%", "motion": "bends Ge₂Se₆ groups"}, {"frequency_cm-1": 90, "symmetry": "Au", "relative_intensity": 6, "raman_active": false, "kinetic_energy": "K 55%, Se 34%"}, {"frequency_cm-1": 92, "symmetry": "Ag", "relative_intensity": null, "raman_active": true, "kinetic_energy": "Se 47%, K 35%, Ge 17%", "motion": "bends Ge₂Se₆ groups"}, {"frequency_cm-1": 98, "symmetry": "Ag", "relative_intensity": null, "raman_active": true, "kinetic_energy": "K 60%, Se 27%"}, {"frequency_cm-1": 100, "symmetry": "Ag", "relative_intensity": null, "raman_active": true, "kinetic_energy": "K 71%, Se 23%"}, {"frequency_cm-1": 104, "symmetry": "Au", "relative_intensity": 9, "raman_active": false, "kinetic_energy": "Se 54%, K 37%", "motion": "bends Ge₂Se₆ groups"}, {"frequency_cm-1": 106, "symmetry": "Au", "relative_intensity": 28, "raman_active": false, "kinetic_energy": "K 59%, Se 35%"}, {"frequency_cm-1": 108, "symmetry": "Au", "relative_intensity": 20, "raman_active": false, "kinetic_energy": "K 74%, Se 25%"}, {"frequency_cm-1": 114, "symmetry": "Ag", "relative_intensity": null, "raman_active": true, "kinetic_energy": "K 53%, Se 41%"}, {"frequency_cm-1": 115, "symmetry": "Au", "relative_intensity": 16, "raman_active": false, "kinetic_energy": "K 56%, Se 38%"}, {"frequency_cm-1": 117, "symmetry": "Au", "relative_intensity": 16, "raman_active": false, "kinetic_energy": "K 76%, Se 24%"}, {"frequency_cm-1": 121, "symmetry": "Ag", "relative_intensity": null, "raman_active": true, "kinetic_energy": "Se 54%, K 28%, Ge 18%", "motion": "bends Ge₂Se₆ groups"}, {"frequency_cm-1": 123, "symmetry": "Ag", "relative_intensity": null, "raman_active": true, "kinetic_energy": "K 77%, Se 19%"}, {"frequency_cm-1": 130, "symmetry": "Ag", "relative_intensity": null, "raman_active": true, "kinetic_energy": "K 55%, Se 35%"}, {"frequency_cm-1": 135, "symmetry": "Au", "relative_intensity": 30, "raman_active": false, "kinetic_energy": "Se 61%, K 36%", "motion": "bends Ge₂Se₆ groups"}, {"frequency_cm-1": 136, "symmetry": "Ag", "relative_intensity": null, "raman_active": true, "kinetic_energy": "K 55%, Se 39%"}, {"frequency_cm-1": 140, "symmetry": "Au", "relative_intensity": 40, "raman_active": false, "kinetic_energy": "K 51%, Se 46%"}, {"frequency_cm-1": 149, "symmetry": "Ag", "relative_intensity": null, "raman_active": true, "kinetic_energy": "Se 58%, K 23%, Ge 19%", "motion": "bends Ge₂Se₆ groups"}, {"frequency_cm-1": 191, "symmetry": "Ag", "relative_intensity": null, "raman_active": true, "kinetic_energy": "Se 60%, Ge 39%", "motion": "stretches Ge–Se antisymmetrically"}, {"frequency_cm-1": 201, "symmetry": "Au", "relative_intensity": 16, "raman_active": false, "kinetic_energy": "Se 86%", "motion": "stretches Ge–Se"}, {"frequency_cm-1": 216, "symmetry": "Ag", "relative_intensity": null, "raman_active": true, "kinetic_energy": "Se 91%", "motion": "stretches Ge–Se"}, {"frequency_cm-1": 251, "symmetry": "Au", "relative_intensity": 95, "raman_active": false, "kinetic_energy": "Ge 53%, Se 47%", "motion": "stretches Ge–Se"}, {"frequency_cm-1": 266, "symmetry": "Au", "relative_intensity": 70, "raman_active": false, "kinetic_energy": "Ge 61%, Se 39%", "motion": "stretches Ge–Se"}, {"frequency_cm-1": 296, "symmetry": "Ag", "relative_intensity": null, "raman_active": true, "kinetic_energy": "Ge 63%, Se 37%", "motion": "stretches Ge–Se symmetrically"}, {"frequency_cm-1": 315, "symmetry": "Ag", "relative_intensity": null, "raman_active": true, "kinetic_energy": "Ge 63%, Se 37%", "motion": "stretches Ge–Se antisymmetrically"}, {"frequency_cm-1": 316, "symmetry": "Au", "relative_intensity": 100, "raman_active": false, "kinetic_energy": "Ge 64%, Se 36%", "motion": "stretches Ge–Se antisymmetrically"}]}, "structure": {"cell": {"a": 6.811, "b": 7.371, "c": 8.497, "alpha": 74.47, "beta": 72.64, "gamma": 66.77}, "sites": [["K", "2i", 0.1004, 0.2023, 0.1176], ["K", "2i", 0.3563, 0.5368, 0.3146], ["Ge", "2i", 0.3594, 0.0596, 0.6872], ["Se", "2i", 0.1564, 0.3874, 0.716], ["Se", "2i", 0.2761, 0.9552, 0.4705], ["Se", "2i", 0.3708, 0.8132, 0.921]], "relaxed_in": "r²SCAN+rVV10", "starting_structure": "a calculated one from the Materials Project"}, "ground_state": {"method": "r²SCAN+rVV10", "program": "dft", "energy_above_hull_meV_per_atom": 0, "magnetic_order": "none"}, "notes_on_the_results": {"notes": ["The second strongest line, at 251 cm⁻¹, is 95% as strong as the strongest, so a small error could make them change places.", "The Born charges, as means over directions and each element's atoms, are 1.20 for K, 2.36 for Ge and −1.59 for Se. A line's dipole needn't follow from the mean Born charges, since their principal values run from 1.25 to 3.35 for Ge and from −2.54 to −0.86 for Se."]}, "run_times": {"this_property": ["r²SCAN+rVV10 finite-difference Γ-point phonons with their ground state (12 atoms, 48 k-points): 2.8 min on 16 vCPUs (AMD EPYC).", "r²SCAN DFPT permittivity and Born charges with their ground state (12 atoms, 48 k-points, further k-points of its own for the field's response): 35 s on 16 vCPUs (Intel Xeon).", "Together these used 54 vCPU-minutes."]}}